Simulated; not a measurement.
{"formula": "Au(SeO3)Cl", "space_group": "P-1", "property": "point defect", "of": {"defect": "interstitial Cl"}, "method": {"name": "DD-RSH-CAM supercell at one k-point, with the atoms held where r²SCAN+rVV10 left them after a search in PBEsol, and corrected for its size", "program": "VASP 6.6.1, with our DFT code for the band gap and the permittivities, and pydefect 0.10.1 for the correction"}, "notes": ["Charges from +1 to −1 were calculated, in a supercell of 72 atoms whose images lie 10.8 Å apart. There, at one mean-value k-point, away from Γ, VASP relaxed twelve defect structures with PBEsol, and then, with r²SCAN+rVV10, the best at each charge that the defect held. A relaxation stops, often at its first step in the second functional, once it is predicted to gain under 4 meV more in the first or 8 meV in the second, and that gain is counted. One that runs out of steps may have up to 50 meV left. The size correction (after Kumagai and Oba) uses a static permittivity of 4.0 to 8.3 by axis.", "VASP then ran DD-RSH-CAM on four of the defect's structures and on the perfect cell, with the atoms held. Those are the states that were stable in r²SCAN or might become so, and the hybrid hasn't tested any other charge. The valence-band top is the perfect cell's highest level, moved by r²SCAN's step from its k-point to the true top, and the gap of 3.9 eV is DD-RSH-CAM's by our DFT code. These values leave out spin–orbit coupling, which hardly changes the ground state's gap. DD-RSH-CAM's share of exact exchange falls from 100% at short range to 22% at long range, which is the inverse of the crystal's electronic permittivity, and is half way between at 0.4 Å. Where a band edge is made of d levels whose shell isn't full, DD-RSH-CAM's gap can be far too wide: by 1 to 3 eV in the monoxides from MnO to NiO (Liu et al., 2020, J. Phys.: Condens. Matter 32, 015502). In our tests it is 0.7 eV too wide in TiO₂, whose shell is empty, and in LiCoO₂, whose cobalt has no moment, it is 6.5 eV where HSE06 gives 4.2.", "Each charge's spin was chosen at a k-point that splits degenerate levels, and in PBEsol unless another came close there, so a higher one may be the true one. Only its likeliest places were calculated, so a lower one may have been missed. Only the nearest neighbours are listed, so longer bonds may be left out.", "The remaining notes are on the crystal's structure and ground state.", "In our tests on compounds of Rh, Ir, Pd, Pt or Au with oxygen or a halogen, the gap in r²SCAN+rVV10 was typically 30 to 50% narrower than HSE06's, which may itself be too wide."], "caution": "Some of these results are doubtful; see the notes after them.", "structure": {"cell": {"a": 4.171, "b": 9.725, "c": 10.543, "alpha": 80.25, "beta": 87.65, "gamma": 86.92}, "sites": [["Au", "1a", 0, 0, 0], ["Au", "1b", 0, 0, 0.5], ["Au", "2i", 0.003, 0.5801, 0.1864], ["Se", "2i", 0.2212, 0.7134, 0.8982], ["Se", "2i", 0.3072, 0.1337, 0.7263], ["Cl", "2i", 0.2719, 0.1992, 0.432], ["Cl", "2i", 0.357, 0.497, 0.654], ["O", "2i", 0.0288, 0.7628, 0.2457], ["O", "2i", 0.0864, 0.0043, 0.6831], ["O", "2i", 0.0695, 0.3982, 0.1261], ["O", "2i", 0.0886, 0.1706, 0.0699], ["O", "2i", 0.3447, 0.6468, 0.0502], ["O", "2i", 0.3766, 0.0459, 0.8788]], "relaxed_in": "r²SCAN+rVV10", "starting_structure": "a measured one from the Crystallography Open Database"}, "values": {"host_band_gap_eV": 3.94, "stable_charges": [1, 0, -1], "transition_levels": [{"charges": "+1/0", "above_valence_band_eV": 2.29, "below_conduction_band_eV": 1.64}, {"charges": "0/-1", "above_valence_band_eV": 3.49, "below_conduction_band_eV": 0.44}]}, "ground_state": {"method": "r²SCAN+rVV10", "program": "our DFT code", "energy_above_hull_meV_per_atom": 0, "magnetic_order": "none"}, "notes_on_the_results": {"notes": ["As the Fermi level rises through the gap, the defect's charge goes from +1 to 0, then −1. (+1/0) lies 2.29 eV above the valence-band top and 1.64 eV below the conduction-band bottom. (0/−1) lies 3.49 eV above the valence-band top and 0.44 eV below the conduction-band bottom.", "Counting from the valence-band top, the study from r²SCAN+rVV10's energies, in HSE06's gap of 2.8 eV, has (+1/0) at 1.80 eV; (0/−1) unsettled at 2.24 eV. That puts (+1/0) 0.95 eV below HSE06's conduction-band bottom. That study's energy at a charge of 0 isn't plain r²SCAN's, whose self-interaction tends to spread a carrier. The trapped electron's energy is taken from its orbital, as calculated in the same structure without that carrier. Not all of that study's levels are settled.", "At a charge of −1, it has 2 Au at 2.74 Å, 2 Se at 2.93 to 2.96 Å, 2 O at 3.10 Å and 2 Cl at 3.31 Å, and 2 Cl atoms have moved 1.6 Å away from it. At a charge of 0, with one unpaired electron and 55% of the atoms' spin on one Au, it has 2 Cl at 2.13 to 2.46 Å. At a charge of +1, it has 2 Cl at 2.29 Å.", "At a charge of 0, DD-RSH-CAM leaves a force of 1.4 eV/Å, net of any in the perfect cell, on an atom, so that state might gain up to some tenths of an eV by relaxing. With self-interaction taken out, the study in r²SCAN traps an electron 0.95 eV from the conduction-band bottom, at a charge of 0. Methods can differ by half an eV or more on such a carrier, even on one structure."], "on_the_method": {"known_error": "This sort of defect wasn't checked systematically, but donors' levels deeper than 0.1 eV were 0.4 eV from measured ones on average, and anion vacancies' 0.2 eV."}}, "run_times": {"this_property": ["Our DFT code, r²SCAN DFPT permittivity and Born charges with their ground state (24 atoms, 40 k-points, further k-points of its own for the field's response): 2.5 min on 16 vCPUs (Intel Xeon).", "Our DFT code, RPA@r²SCAN dielectric matrix at one q-point with its ground state (24 atoms, 2 k-points, 1,755 empty bands, 150 eV screening cutoff): 42 s on 16 vCPUs (AMD EPYC).", "Our DFT code, DD-RSH-CAM single point (24 atoms, 24 k-points): 4.8 min on 16 vCPUs (Intel Xeon).", "Our DFT code, DD-RSH-CAM's screened stand-in single point with band energies (24 atoms, 24 k-points, bands at 1 k-point): 7.4 min on 16 vCPUs (AMD EPYC).", "Our DFT code, r²SCAN single point (24 atoms, 24 k-points): 25 s on 4 vCPUs (AMD EPYC).", "Our DFT code, r²SCAN single point (24 atoms, 96 k-points): 20 s on 16 vCPUs (AMD EPYC).", "Our DFT code, r²SCAN single point with band energies, 3 runs (24 atoms, 24 k-points): from 13 s (bands at 30 k-points) to 21 s (bands at 109 k-points) on 16 vCPUs (AMD EPYC), summing to 54 s.", "Our DFT code, HSE06 single point with band energies (24 atoms, 24 k-points, bands at 1 k-point): 4.6 min on 16 vCPUs (Intel Xeon).", "Our DFT code, r²SCAN single point with band energies (24 atoms, 56 k-points, bands at 4 k-points): 14 s on 16 vCPUs (Intel Xeon).", "Our DFT code, r²SCAN DFPT Γ-point phonons, permittivity and Born charges with their ground state (24 atoms, 40 k-points, further k-points of its own for the field's response): 4.0 min on 16 vCPUs (Intel Xeon).", "pydefect, finite-size charge corrections, 17 runs: 2 to 4 s each on 4 vCPUs, summing to 48 s.", "Its runs, timed or not, include those on the perfect crystal, and the semilocal search for the defect's structures."]}}